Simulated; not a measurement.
{"formula": "SrGa2O4", "space_group": "P2_1/c", "property": "point defect", "of": {"defect": "Mg on Ga's site", "site": ["Ga", "4e", 0.3043, 0.5948, 0.8901]}, "method": {"name": "r²SCAN supercell at one k-point, searched from several starting structures in PBEsol, relaxed in VASP, given its energies by single points in our DFT code, corrected for its size, and set against HSE06's band edges", "program": "VASP 6.6.1 for the supercells' structures, with our DFT code for their energies, our DFT code for the band edges and the permittivity, and pydefect 0.10.1 for the correction", "known_error": "Twenty-four acceptors' levels were 0.26 eV from measured ones on average, and mostly too deep; formation energies were 0.5 eV off for Schottky and Frenkel pairs, nearly all in halides, and a like calculation of neutral oxygen vacancies was 0.8 eV off. All those tests but the oxygen vacancies' had VASP's energies for the supercells, and not our DFT code's. The cells weren't relaxed again in our DFT code, which would usually change the energies only slightly. A capture's relaxation and emission peak are more sensitive to that."}, "notes": ["This Mg has no valence electron left to give once the defect's charge is −1, so at +1 the further holes are on the host's atoms. Only the nearest neighbours are listed, so longer bonds may be left out. HSE06 often makes so wide a gap too narrow, by a few tenths of an eV or, in the widest, by over 2 eV, so levels may lie further from one edge or both than is given, and one just inside the true gap may be missed. The edges' error also passes into the formation energies of charged states, and of those with a shallow or localised carrier.", "The remaining notes are on the crystal's structure and ground state.", "The gap in r²SCAN is typically 20 to 30% too narrow, by our tests."], "caution": "Some of these results are doubtful; see the notes after them.", "structure": {"cell": {"a": 8.387, "b": 8.99, "c": 10.687, "beta": 93.98}, "sites": [["Sr", "4e", 0.0041, 0.2119, 0.3692], ["Sr", "4e", 0.4639, 0.7374, 0.151], ["Ga", "4e", 0.1777, 0.0559, 0.1402], ["Ga", "4e", 0.2201, 0.5645, 0.3697], ["Ga", "4e", 0.2945, 0.1078, 0.6206], ["Ga", "4e", 0.3043, 0.5948, 0.8901], ["O", "4e", 0.0212, 0.0114, 0.8203], ["O", "4e", 0.1524, 0.2439, 0.076], ["O", "4e", 0.2173, 0.5647, 0.0419], ["O", "4e", 0.2261, 0.7495, 0.2926], ["O", "4e", 0.2594, 0.5859, 0.5395], ["O", "4e", 0.2829, 0.0792, 0.2983], ["O", "4e", 0.3516, 0.0585, 0.7859], ["O", "4e", 0.4903, 0.161, 0.5669]], "relaxed_in": "r²SCAN", "starting_structure": "a calculated one from the Materials Project"}, "values": {"host_band_gap_eV": 4.93, "stable_charges": [0, -1], "further_charges_may_be_stable": true, "transition_levels": [{"charges": "0/-1", "above_valence_band_eV": 1.48, "below_conduction_band_eV": 3.45}], "formation_energy_with_fermi_level_at_valence_band_top_eV": {"0": 2.17, "-1": 3.65}, "formation_energy_with_fermi_level_in_mid_gap_eV": 1.19, "growth_for_these_energies": {"favours_the_defect": "most", "chemical_potentials_from_elements_at_0_K_eV": {"Mg": -4.85, "Ga": -3.8}, "in_equilibrium_with": ["O₂ gas at 1000 K and 1 bar", "solid Sr₃Ga₄O₉ from the Materials Project", "solid MgO from the Materials Project"]}, "unpaired_electrons": {"0": 1, "-1": 0}, "capture_of_a_carrier": {"charge_before": 0, "captures": "electron", "zero_phonon_line_eV": 3.45, "relaxation_energy_eV": 1.67, "mean_phonon_energy_meV": 48, "huang_rhys_factor": 34.7, "classical_barrier_to_nonradiative_capture_eV": 0.47, "emission_peak_if_radiative_eV": 1.78, "emission_width_at_300_K_eV": 0.78}}, "ground_state": {"method": "r²SCAN", "program": "our DFT code", "energy_above_hull_meV_per_atom": 0, "magnetic_order": "none"}, "notes_on_the_results": {"notes": ["Charges from +1 to −1 were calculated, in a supercell of 112 atoms whose images lie 12.3 Å apart. There, at one mean-value k-point, away from Γ, VASP relaxed twelve defect structures with PBEsol, and then, with r²SCAN, the best at each charge that the defect held. A relaxation stops, often at its first step in the second functional, once it is predicted to gain under 4 meV more in the first or 8 meV in the second, and that gain is counted. One that runs out of steps may have up to 50 meV left. The size correction (after Kumagai and Oba) uses a static permittivity of 8.4 to 11.0 by axis. Of three sites it is on the one that is lowest at a charge of −1, by 0.01 and 0.02 eV in PBEsol. Its other charges were started only there, and on another site its levels may differ. Of the four sites that Ga has, only three were calculated.", "Aligned by the mean electrostatic potential, HSE06's valence-band top lies 0.77 eV below r²SCAN's, and its conduction-band bottom 0.33 eV above r²SCAN's, whose gap is 3.83 eV with the supercell's settings. Unless it is said below, a deep level stays put while those edges move, so its depth changes by that edge's shift.", "The formation energies and levels are from single points in our DFT code with r²SCAN, at the same k-point, on the structures that VASP relaxed: the perfect cell's and the defect's at charges of +1, 0 and −1. The elements' energies are our DFT code's too, as the chemical potentials are. The structures, the spins, the orbitals that decide which states count and the relaxation that follows a capture are VASP's. So are r²SCAN's own gap and band edges above.", "At a charge of −1, it has 4 O at 1.93 Å, where Ga had 4 O at 1.85 Å. At a charge of 0, with one unpaired electron and 88% of the atoms' spin on two O, it has 4 O at 1.91 to 1.99 Å, where Ga had 4 O at 1.85 Å. At a charge of +1, it has 4 O at 1.92 to 1.95 Å, where Ga had 4 O at 1.85 Å.", "At a charge of 0 the defect can capture an electron from the conduction-band bottom, which frees 3.45 eV. The atoms then move, by 5.2 amu^½ Å in mass-weighted distance, and give 1.67 eV to phonons, so the emission peaks at 1.78 eV. Of that relaxation, 0.34 eV is the correction for the cell's size, mostly for the ions' polarisation beyond it. The motion and its forces are only those within the cell. By the forces that set off that motion, the phonons' mean energy is 48 meV, and so the Huang–Rhys factor is 35. That makes the band 0.67 eV wide at half its height in the cold, and 0.78 eV at 300 K. The two states' parabolas cross 0.47 eV up, which is the classical barrier to capture without light. Any error in HSE06's gap passes into these energies. Stiff modes rule the phonons' mean energy, so the Huang–Rhys factor is a lower bound. In our tests in GaN, this method's emission peaks were 0.15 to 0.9 eV too low.", "At a charge of +1, but for the move of the valence-band top to HSE06's, holes are bound hardly more deeply than in the perfect crystal, if at all, and may lie on the host. So that charge isn't counted. Whether a charge more positive than 0 is stable isn't known, since that turns on an energy that this method can't give.", "These numbers aren't settled, and are only for information. With the Fermi level at the valence-band top, the formation energy came out at 1.95 eV at a charge of +1. Counted from the valence-band top, the runs put the level (+1/0) at 0.23 eV.", "O₂ is taken as no richer than at 1000 K and 1 bar, and all else is at 0 K. With the Fermi level less than 1.28 eV below the conduction-band bottom its energy is below zero, so it would form until it had pushed the Fermi level back."]}, "run_times": {"this_property": ["Our DFT code, r²SCAN single point (56 atoms, 12 k-points): 14 s on 16 vCPUs (AMD EPYC).", "Our DFT code, r²SCAN single point, 4 runs (112 atoms, 1 k-point): from 68 s (charged cell) to 3.5 min (spin-polarised) on 4 vCPUs (Intel Xeon), summing to 9.0 min.", "Our DFT code, HSE06 single point (56 atoms, 8 k-points): 3.0 min on 32 vCPUs (AMD EPYC).", "Our DFT code, r²SCAN single point with band energies (56 atoms, 30 k-points, bands at 4 k-points): 21 s on 16 vCPUs (AMD EPYC).", "Our DFT code, r²SCAN DFPT Γ-point phonons, permittivity and Born charges with their ground state (56 atoms, 12 k-points, further k-points of its own for the field's response): 7.0 min on 16 vCPUs (AMD EPYC).", "pydefect, finite-size charge corrections, 13 runs: 2 to 3 s each on 4 vCPUs, summing to 32 s.", "Its runs, timed or not, include those on the perfect crystal, and any on an element, but not those behind its hull of competing phases."]}}